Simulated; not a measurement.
{"formula": "LiLa2SbO6", "space_group": "P2_1/c", "property": "refractive index and optical absorption", "method": {"name": "r²SCAN by independent particles, moved to HSE06's gap, without excitons, local fields, phonons or spin–orbit coupling", "program": "dft", "known_error": "In our tests on 54 crystals with direct gaps over 1.2 eV, it missed the refractive index measured below the gap by 3% on average, while Abbe numbers were about a quarter too high, and absorption near the edge was often only half the measured."}, "notes": ["If p, d or f levels of Sb form a band edge, spin–orbit coupling mixes them, which can brighten a weak or forbidden transition, though not one that parity forbids. r²SCAN misplaces the f levels of La, so the transitions from or to them are unreliable.", "Coordinates of k are in the reciprocal axes of the conventional cell.", "The remaining notes are on the crystal's structure and ground state.", "The gap in r²SCAN is typically 20 to 30% too narrow, by our tests."], "structure": {"cell": {"a": 5.625, "b": 5.734, "c": 9.744, "beta": 125.01}, "sites": [["Li", "2a", 0, 0, 0], ["La", "4e", 0.2383, 0.0452, 0.749], ["Sb", "2d", 0.5, 0, 0.5], ["O", "4e", 0.1725, 0.1969, 0.4549], ["O", "4e", 0.2566, 0.718, 0.4507], ["O", "4e", 0.349, 0.0264, 0.2598]], "relaxed_in": "r²SCAN", "starting_structure": "a measured one from the Crystallography Open Database"}, "values": {"refractive_index_at_long_wavelengths": 1.98, "electronic_permittivity": 3.9, "refractive_index_at_589_nm": 2.01, "refractive_index_at_589_nm_by_polarisation": {"at 24° from c": 1.99, "along b": 2.01, "at 11° from a": 2.02}, "birefringence_at_long_wavelengths": 0.026, "birefringence_at_589_nm": 0.027, "abbe_number": 45, "onset_of_direct_absorption_at_1_per_μm_eV": 6.3, "onset_above_band_gap_eV": 0.29, "onset_of_direct_absorption_at_10_per_μm_eV": 6.42, "direct_absorption_at_589_nm_per_μm": 0, "efficiency_of_an_ideal_solar_cell_0.5_μm_thick_by_direct_absorption_percent": 0.0}, "ground_state": {"method": "r²SCAN", "program": "dft", "energy_above_hull_meV_per_atom": 0, "magnetic_order": "none"}, "notes_on_the_results": {"notes": ["Every transition is moved up by 1.11 eV, which makes the least direct gap 6.30 eV, as in HSE06. The band gap in HSE06 is 6.00 eV, and without phonons nothing is absorbed between the two.", "The transition across r²SCAN's least direct gap, at a point near k = (0.06, 0, −0.11), is weak: its Kane energy 2|p|²/m is 0.72 eV, as a mean over polarisations. The first transition at that point whose mean Kane energy is 1 eV or more lies 0.05 eV higher.", "The polarisations' onsets lie close together: their spread, from where one reaches 1 per μm to where all do, is 0.01 eV.", "Up to 13 eV, the mean ε₂, smoothed, has peaks of 5.5 at 9.1 eV and 6.4 at 10.3 eV.", "The onsets share the error of HSE06's gap. In our tests on crystals other than halides to which it gave 4 to 6 eV, HSE06 missed 14 measured band gaps by 0.4 eV on average, nearly always too narrow, and 28 edges of absorption by as much, either way."]}, "run_times": {"this_property": ["HSE06 single point with band energies (20 atoms, 24 k-points, bands at 7 k-points): 71 s on 16 vCPUs (AMD EPYC).", "r²SCAN single point with independent-particle optics, 2 runs (20 atoms, 72 k-points): 21 s (1 k-point for the optics, 85 empty bands) and 7.7 min (105 empty bands) on 4 vCPUs (AMD EPYC).", "Together these used 51 vCPU-minutes."]}}